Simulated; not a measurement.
{"formula": "Zn2WMoN4", "space_group": "P-6m2", "property": "large polarons", "method": {"name": "r²SCAN, by Fröhlich's model and Feynman's solution of it, from the band masses, the Born charges and the vibrations at Γ", "program": "dft", "known_error": "In our tests on six simple semiconductors and halides, the electrons' coupling lay within 20% of the value that follows from measurements in five (listed by Devreese, arXiv:cond-mat/0004497) and was half of it in CuCl (whose measured phonon we took from memory), and holes, edges of d or f bands and compounds of Pb, Bi or Po weren't tested."}, "notes": ["Spin–orbit coupling is left out. Where an edge is made of the levels of W, other than s levels, it can change that carrier's mass severalfold, and the other values change with the mass.", "Masses are in electron masses, at the polar phonons' energy from each band edge, and α is the Fröhlich coupling. The model leaves out short-range forces, which can trap a carrier whatever its α.", "Here k is in the reciprocal vectors of the cell that is given."], "caution": "Some of these results are doubtful; see the notes after them.", "values": {"electron_frohlich_coupling": 0.723, "electron_polaron_binding_meV": 22, "electron_polaron_mass_m_e": 0.58, "hole_frohlich_coupling": 0.868, "hole_polaron_binding_meV": 27, "hole_polaron_mass_m_e": 0.86, "mean_longitudinal_polar_phonon_meV": 31}, "structure": {"cell": {"a": 2.904, "c": 10.731}, "sites": [["Zn", "2g", 0, 0, 0.2511], ["W", "1c", "1/3", "2/3", 0], ["Mo", "1f", "2/3", "1/3", 0.5], ["N", "2h", "1/3", "2/3", 0.3797], ["N", "2i", "2/3", "1/3", 0.1209]], "relaxed_in": "r²SCAN", "starting_structure": "a calculated one from the Open Quantum Materials Database"}, "ground_state": {"method": "r²SCAN", "program": "dft", "energy_above_hull_meV_per_atom": 51, "magnetic_order": "none"}, "notes_on_the_results": {"notes": ["ε∞ is 12.74 and ε₀ is 30.1, and 1/ε∞ − 1/ε₀, as a mean over directions, is 0.0454. The longitudinal polar modes that screen most lie between 15 and 84 meV. One mean stands for them only roughly.", "Electrons, at a point near k = (0.15, 0.15, 0): the conductivity mass is 0.51, and α uses ⟨√m⟩² = 0.51. Summed over the polar modes, α is 0.72, and with a mean phonon of 31 meV the length √(ħ/2mω) is 15.6 Å. The polaron is bound by 22.4 meV, and its mass is 0.58.", "Holes, at Γ: the conductivity mass is 0.74, and α uses ⟨√m⟩² = 0.74. Summed over the polar modes, α is 0.87, and with a mean phonon of 31 meV the length √(ħ/2mω) is 12.9 Å. The polaron is bound by 27.4 meV, and its mass is 0.86.", "With so narrow a calculated gap, ε∞ and a light band's mass can be far off, and the polarons' values with them.", "The remaining notes are on the crystal's structure and ground state.", "In r²SCAN, a gap as narrow as this crystal's is often half the real one, or less."]}, "run_times": {"this_property": ["r²SCAN DFPT Γ-point phonons, permittivity and Born charges with their ground state (8 atoms, 243 k-points, further k-points of its own for the field's response): 23 s on 16 vCPUs (Intel Xeon).", "r²SCAN single point with band energies, 3 runs (8 atoms, 363 k-points): from 13 s (bands at 1 k-point) to 27 s (bands at 99 k-points) on 4 vCPUs (Intel Xeon), summing to 59 s.", "Together these used 10 vCPU-minutes."]}}